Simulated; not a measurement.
{"defect": "Al in place of Si", "place": "5.9 Å into the 4H-SiC from interface 1, the Si face, (0001), of 4H-SiC under SiO₂", "stack": "SiO₂ on the polar faces of 4H-SiC", "series": ["Al on the Si site of 4H-SiC in a stack of SiO₂ on the polar faces of 4H-SiC, by its depth at interface 1, the Si face, (0001), of 4H-SiC under SiO₂"], "model": "The clean cell has 282 atoms and is 11.1 × 11.1 Å in the plane. It repeats 15 Å of 4H-SiC and 11 Å of amorphous SiO₂, with no vacuum. In the plane the 4H-SiC has r²SCAN's lattice constant (a = 3.078 Å). The film is one small, fully bonded network of about 2.2 g/cm³, which stands in for the glass. Interface 1 has 11 Si–O bonds to the film, with one C adatom on three Si. Interface 2 has eight C–Si and three C–O bonds to the film. The cell is one of 48 networks that were annealed by switching bonds under a model of springs, with eight H atoms on chosen sorts of site. The learned potential PET-MAD relaxed the lowest, and r²SCAN chose among eight for a low energy, a clean gap, a small field in the channel and a usual density. The cell was aged until 47 anneals and pushes with PET-MAD proposed nothing that r²SCAN put 0.01 eV lower. r²SCAN then relaxed its atoms and its period. A real interface has many local structures, and this is only one.", "method": "Plane-wave PAW DFT in our DFT code, with waves that fade out about a cutoff of 510 eV and end at 561, the one k-point (¼, ¼, ¼) and 0.01 eV of Gaussian smearing. The meta-GGA r²SCAN and the screened hybrid HSE06 each relaxed all the atoms, at a fixed lattice. The learned potential PET-MAD, which knows no charge, relaxed 50 starts near this site and proposed 11 forms. Rough neutral single points, and then the relaxed states' orbitals, suggested which charges could be stable with the Fermi level between about -0.2 and 3.4 eV on HSE06's scale below. No charge past ±4 was tried, nor past ±2 in a cell that differs from the clean one only by an O atom or an added H. r²SCAN relaxed the likeliest forms, and some that were built by rule, with the charge +1, 0 or −1. In each charge that it held, it also relaxed any new form among the lowest two that another learned potential found from those forms and 32 or more distortions. That search had two rounds, whose starts and forms are counted together, repeats included. The second had more and other distortions, and handed up to twice as many forms to r²SCAN. HSE06 relaxed the lowest of them and further starts, with the charge +1, 0 or −1. Each charge's lowest state was then solved again, in every functional, with a free spin and a search for lower electronic states. A charge counts only if it stays at the defect. Its periodic images are removed by this study's own solution of Komsa and Pasquarello's model, with a Gaussian charge and a fitted dipole between layers of calculated permittivity, lined up at the far atoms. As a check, HSE06 relaxed each state again in a cell of twice the area, without that search. A layer's band edges are calculated apart, in the same functional on a k-mesh, and lined up by the potential at its inner atoms. They are the bulk material's, and lack a thin layer's confinement, though a monolayer's are those of the lone sheet. A crystal's have r²SCAN's shift from spin–orbit coupling, which nothing else has, and a glass's lie in the tails of its bands. No energy has vibrations or temperature.", "known_errors": "Against 10 measured levels of dangling bonds at Si and SiC under SiO₂, HSE06 was 0.58 eV off on average (28% of the gap). That failed our check, as it did no better between like cases than predicting no change. On Si its +1/0 levels were on average 0.31 eV too low (28%), and its 0/−1 levels 0.13 eV too high (12%). On SiC those of a C adatom over a second-layer C, which may not be the measured centre, were 2.01 eV too high (62%). On the hollow site, which was tried afterwards, its +1/0 level was 0.43 eV too low (13%), and its 0/−1 level 0.92 eV too high (28%). Against 46 measured levels of main-group defects in bulk crystals, placed in the middle of such stacks' channels, HSE06 gave a value for 43, and was 0.13 eV off on average (7% of the gap). That missed our marks, but beat predicting no change between like cases. Against 24 measured levels of transition metals placed likewise, HSE06 was 0.18 eV off on average (13% of the gap). That passed our check. Against 9 measured levels in insulators, which are less surely assigned, HSE06 gave a value for 7, and was 0.54 eV off on average (8% of the insulator's calculated gap), mostly too low. That missed our marks, but beat predicting no change between like cases. Against 36 measured valence offsets at insulators, HSE06 was 0.73 eV off on average (36% of their size), mostly too low. That missed our marks, but beat predicting no change between like cases. HSE06's isotropic hyperfine couplings were a median of 22% from 9 measured ones. That missed our marks, but beat predicting no change between like cases. This stack's HSE06 barrier for holes from 4H-SiC into amorphous SiO₂, at its (0001) face, is 0.64 eV (23%) under the median of 4 laboratories' measurements, which span 1.1 eV. This stack's HSE06 barrier for electrons from the valence edge of 4H-SiC into amorphous SiO₂, at its (0001) face, is 0.72 eV (12%) under one laboratory's measurement. A 4×4 k-mesh moved r²SCAN's formation energies of seven defects by up to 0.03 eV (about 1%) in a stack on Si that is 12 Å wide, and a Si vacancy's by 0.18 eV (about 5%) in one of 11 Å. The search for forms had one round unless the method says two, and it can miss a lower one, above all in a glass. After one round, a harder search put some charge over 0.1 eV lower in r²SCAN in 18 of 70 random defects, by 0.55 eV on average (19% of those formation energies) and up to 1.3. After two, a third round did so in 8 of 50 others, by 0.47 eV on average (23% of those formation energies) and up to 1.0. A state with fewer than two unpaired electrons had our DFT code's light search for lower electronic states, and its standard one lowered none of 180 such states. In 139 defects, VASP's r²SCAN levels on the same structures differed by 0.02 eV on average (0.8% of the first layer's HSE06 gap).", "conventions": "Edges, levels and orbitals count from each functional's own valence edge of 4H-SiC, where that layer comes nearest to the defect. A formation energy has the Fermi level there, and exchanges atoms with fcc Al and Si. A solid element has its r²SCAN structure, a dense k-mesh, and no spin unless it's Cr, Mn, Fe, Co or Ni. A hybrid's energy for a metal is a doubtful zero, as the program often warned there of an unstable state, and its search lowered Co and Ni by 0.1 to 0.3 eV an atom. Atoms keep their numbers in the clean stack. The near atoms' places count from the defect's centre, with z across the layers. Each is at its periodic image nearest that, so a bond may cross the cell's edge. An IAO charge is an atom's charge in our DFT code's intrinsic atomic orbitals. A distortion includes any shift of whole layers against each other, which so small a cell can exaggerate.", "the_site_in_the_clean_stack_in_HSE06": {"atoms": [{"atom": "Si119", "bonds_angstrom": ["C 1.846", "C 1.876", "C 1.876", "C 1.899"], "bond_angles_degrees": [107.7, 107.9, 108.1, 110.2, 110.4, 112.3], "iao_charge": 1.06}]}, "band_edges_eV": {"HSE06": {"4H-SiC": {"valence": 0.0, "conduction": 3.13}, "amorphous SiO₂": {"valence": -2.09, "conduction": 5.38}}, "HISS": {"4H-SiC": {"valence": 0.0, "conduction": 3.67}, "amorphous SiO₂": {"valence": -2.47, "conduction": 6.08}}, "TASK": {"4H-SiC": {"valence": 0.0, "conduction": 2.96}, "amorphous SiO₂": {"valence": -1.92, "conduction": 6.58}}, "r²SCAN": {"4H-SiC": {"valence": 0.0, "conduction": 2.6}, "amorphous SiO₂": {"valence": -1.68, "conduction": 4.68}}, "G₀W₀ from HSE06, in the bulk crystal, on HSE06's scale, with no like correction to the defect's levels": {"known_error": "G₀W₀'s edges aren't shown to be better than the hybrids'. It has no vertex terms or vibrations, its gap of Si is 1.41 eV, or 26% over the 1.12 measured at room temperature, and a start from r²SCAN made seven crystals' gaps 6 to 15% narrower.", "4H-SiC": {"valence": -0.68, "conduction": 3.01}}}, "lowest held charges as the Fermi level rises through the gap of 4H-SiC": {"HSE06": ["0", "−1"], "HISS": ["0", "−1"], "TASK": ["0", "−1"], "r²SCAN": ["0", "−1"]}, "charge_transition_levels": [{"charges": "0/−1", "eV": {"HSE06": 0.55, "HISS": 0.77, "TASK": 0.24, "r²SCAN": 0.28}, "against 4H-SiC": {"in the gap": ["HSE06", "HISS", "TASK", "r²SCAN"]}, "in_HSE06": {"both_charges_can_be_the_lowest": true, "mass_weighted_distortion_angstrom_root_u": 1.5, "from the edges of 4H-SiC, eV": {"over_valence": 0.55, "under_conduction": 2.58}, "from the edges of amorphous SiO₂, eV": {"over_valence": 2.64, "under_conduction": 4.83}, "at the fixed atoms of charge 0": {"vertical_level_eV": 1.19, "relaxation_energy_eV": 0.63}, "eV in a cell of twice the area": 0.56}}], "charge_states": [{"charge": "0", "formation_energy_eV": {"HSE06": 1.99, "HISS": 2.07, "r²SCAN": 1.75}, "in_HSE06": {"net_spin_moment_mu_B": 1, "atoms": [{"atom": "Al283", "bonds_angstrom": {"C93": 1.953, "C103": 1.954, "C100": 1.964, "C134": 2.032}, "bond_angles_degrees": [105.5, 105.8, 107.4, 112.1, 112.5, 112.9], "iao_charge": 0.79}, {"atom": "C134", "bonds_angstrom": {"Si138": 1.866, "Si145": 1.867, "Si148": 1.868, "Al283": 2.032}, "bond_angles_degrees": [94.5, 108.7, 109.2, 112.4, 114.9, 115.4], "iao_charge": -0.96, "iao_charge_in_the_clean_stack": -1.09}], "new_bonds_angstrom": {"C93–Al283": 1.95, "C100–Al283": 1.96, "C103–Al283": 1.95, "C134–Al283": 2.03}, "largest_move_of_a_host_atom_angstrom": {"within 5 Å": 0.15, "beyond": 0.11}, "hirshfeld_spins": {"C134": 0.31, "C160": 0.18, "Si145": 0.07, "Al283": 0.06}, "hyperfine_couplings_MHz": [{"atom": "C134", "isotope": "C-13", "isotropic": 36.6, "principal_values": [-2.8, -2.1, 114.7]}, {"atom": "C160", "isotope": "C-13", "isotropic": 41.4, "principal_values": [15.0, 15.1, 94.2]}, {"atom": "C181", "isotope": "C-13", "isotropic": 55.5, "principal_values": [50.8, 51.1, 64.7]}, {"atom": "Si145", "isotope": "Si-29", "isotropic": 36.7, "principal_values": [11.6, 48.0, 50.5]}], "localised_orbitals": [{"eV": 1.04, "spin": "down", "filling": 0.0, "share_on_the_near_atoms": 0.54, "largest_shares": {"C134": 0.3, "C160": 0.18, "Al283": 0.06, "Si145": 0.06}}], "included_correction_for_periodic_images_eV": -0.01, "near_atoms_angstrom": {"Al283": [0.0, 0.0, 0.0], "C93": [1.81, 0.51, -0.54], "C103": [-1.35, 1.3, -0.55], "C100": [-0.45, -1.83, -0.55], "C134": [0.01, 0.04, 2.03], "Si145": [-0.43, -1.77, 2.21], "Si78": [1.73, 0.49, -2.4], "Si85": [-0.43, -1.75, -2.41], "Si88": [-1.3, 1.24, -2.41], "Si109": [2.15, 2.21, 0.11], "Si120": [-0.87, 2.96, 0.1], "Si115": [-3.0, 0.76, 0.09], "Si108": [3.01, -0.73, 0.11], "Si114": [-2.17, -2.25, 0.02], "Si118": [0.88, -3.01, 0.03], "Si148": [-1.29, 1.25, 2.61], "Si138": [1.72, 0.49, 2.63]}}, "change of HSE06's formation energy in a cell of twice the area, eV": -0.01}, {"charge": "−1", "formation_energy_eV": {"HSE06": 2.54, "HISS": 2.84, "r²SCAN": 2.04}, "in_HSE06": {"net_spin_moment_mu_B": 0, "atoms": [{"atom": "Al283", "bonds_angstrom": {"C134": 1.935, "C93": 1.963, "C103": 1.964, "C100": 1.989}, "bond_angles_degrees": [107.4, 107.5, 107.6, 110.5, 110.8, 112.9], "iao_charge": 0.77}], "new_bonds_angstrom": {"C93–Al283": 1.96, "C100–Al283": 1.99, "C103–Al283": 1.96, "C134–Al283": 1.94}, "largest_move_of_a_host_atom_angstrom": {"within 5 Å": 0.09, "beyond": 0.03}, "included_correction_for_periodic_images_eV": 0.08, "near_atoms_angstrom": {"Al283": [0.01, 0.04, 0.02], "C100": [-0.44, -1.81, -0.56], "C134": [0.01, 0.05, 1.96], "C103": [-1.36, 1.31, -0.58], "C93": [1.82, 0.52, -0.57], "Si145": [-0.42, -1.7, 2.3], "Si85": [-0.43, -1.73, -2.4], "Si78": [1.74, 0.5, -2.41], "Si88": [-1.3, 1.26, -2.42], "Si109": [2.15, 2.21, 0.1], "Si115": [-2.99, 0.77, 0.09], "Si108": [3.0, -0.72, 0.11], "Si120": [-0.87, 2.96, 0.1], "Si114": [-2.15, -2.23, 0.04], "Si118": [0.88, -2.98, 0.05], "Si148": [-1.26, 1.22, 2.6], "Si138": [1.67, 0.48, 2.61]}}, "change of HSE06's formation energy in a cell of twice the area, eV": 0.0}], "to_add_to_HSE06's_formation_energies_eV": {"with Si from 4H-SiC that is in equilibrium with the element C": -0.55}, "charges_tried_and_not_held": {"HSE06": {"+1": "the charge or a change of bonds went elsewhere in the stack"}, "r²SCAN": {"+1": "the charge or a change of bonds went elsewhere in the stack"}}, "agreement_of_the_functionals": {"formation_energies_of_one_sign": "2 of 2"}, "run_times": ["r²SCAN relaxation in our DFT code, 4 runs (282 atoms): 48 to 158 s each on 16 vCPUs (AMD EPYC).", "search of the defect's forms with the learned potential PET-MAD, 2 runs (282 atoms): 367 to 434 s each on 16 vCPUs (AMD EPYC, Intel Xeon).", "r²SCAN single point with a search for lower states in our DFT code, 3 runs (282 atoms): 88 to 114 s each on 16 vCPUs (AMD EPYC).", "r²SCAN rough single points on the proposed forms in our DFT code, 4 runs (282 atoms): 20 to 112 s each on 16 vCPUs (AMD EPYC, AMD EPYC 9755, Intel Xeon 6975P-C).", "relaxations with a learned potential, and not DFT, 4 runs (282 atoms): 6 to 14 s each on one shared H100.", "r²SCAN relaxation in our DFT code, 4 runs (282 atoms): 10 to 20 s each on one H100.", "HSE06 relaxation in our DFT code (282 atoms): 221 s on 16 vCPUs (AMD EPYC).", "HSE06 single point with a search for lower states in our DFT code, 3 runs (282 atoms): 29 to 35 s each on one H200.", "HSE06 relaxation in our DFT code, 3 runs (282 to 564 atoms): 18 to 32 s each on one H200.", "HSE06 relaxation in our DFT code, 3 runs (282 to 564 atoms): 28 to 57 s each on one H100.", "HISS single point with a search for lower states in our DFT code, 2 runs (282 atoms): 53 to 68 s each on one H200.", "HISS single point with a search for lower states in our DFT code (282 atoms): 54 s on one H100.", "TASK single point with a search for lower states in our DFT code, 3 runs (282 atoms): 84 to 187 s each on 16 vCPUs (AMD EPYC).", "HSE06 single point with a search for lower states in our DFT code (282 atoms): 32 s on one H100."]}